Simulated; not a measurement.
{"formula": "Ac3Cu2RhO9", "space_group": "C2/m", "property": "relaxed structure and formation energy", "method": {"name": "r²SCAN", "program": "dft", "known_error": "On oxides and halides in our tests, it missed measured formation enthalpies by 0.07 eV per atom and volumes by 1% on average."}, "notes": ["A learned potential took the relaxation's first steps, and DFT finished it. No distortion of lower symmetry was looked for, except any that an order of spins or orbitals brings, so the crystal may be unstable against one.", "The values with spin–orbit coupling rest on a further run, with no atom moved and the spins started along c. All the others leave it out.", "The hull is built from a list of measured and predicted phases of these elements, in the same method. Most of those were relaxed by a learned potential and then loosely by DFT, which in a few left the potential's cell as it was.", "In our tests the cohesive energies of 22 transition metals missed by 0.4 eV per atom on average, and a compound carries its elements' errors in proportion.", "A label such as Ac1 counts that element's sites, in the structure's order.", "The formation energy is relative to fcc Cu, fcc Rh, fcc Ac and O₂ molecules.", "Our list of phases has no other structure of this formula, so none was compared.", "r²SCAN binds monovalent Cu in oxides too weakly against divalent Cu and the metal, by about 0.1 eV for each Cu atom in our test against measurement. So it makes Cu₂O unstable against CuO and Cu, though the real one is stable.", "Actinium has no stable isotope, so this crystal is radioactive.", "Its gap is called direct or indirect in the zone of the magnetic cell, which is twice as large as the crystal's primitive cell and folds its bands.", "The magnetic orders were compared without spin–orbit coupling, which is strong on Rh, and can change which is lowest.", "r²SCAN can choose the wrong magnetic order, or give one to a crystal that really has none."], "caution": "Some of these results are doubtful; see the notes after them.", "structure": {"cell": {"a": 9.769, "b": 5.536, "c": 6.93, "beta": 91.7}, "sites": [["Cu", "4i", 0.3349, 0, 0.6622], ["Rh", "2a", 0, 0, 0], ["Ac", "2c", 0, 0, 0.5], ["Ac", "4i", 0.3322, 0, 0.1768], ["O", "2d", 0, 0.5, 0.5], ["O", "4f", 0.25, 0.25, 0.5], ["O", "4i", 0.1777, 0, 0.854], ["O", "8j", 0.0667, 0.2496, 0.1807]], "relaxed_in": "r²SCAN", "before_relaxation": {"source": "a calculated one from the Alexandria database", "space_group": "P-3m1", "cell": {"a": 5.633, "c": 6.943}, "sites": [["Cu", "2d", "1/3", "2/3", 0.3416], ["Rh", "1a", 0, 0, 0], ["Ac", "1b", 0, 0, 0.5], ["Ac", "2d", "1/3", "2/3", 0.8301], ["O", "3f", 0.5, 0, 0.5], ["O", "6i", 0.1673, 0.8327, 0.1673]]}}, "values": {"formation_energy_eV_per_atom": -2.281, "energy_above_hull_meV_per_atom": 22, "cohesive_energy_eV_per_atom": 5.57, "band_gap_eV": 0.07, "gap_is_direct": false, "least_direct_gap_eV": 0.16, "density_g_per_cm3": 9.35, "volume_Å3_per_atom": 12.49, "magnetic_order": "antiferromagnetic", "kind_of_order_is_decided_in_this_method": true, "net_moment_μB_per_formula_unit": 0.0, "formation_energy_with_spin_orbit_eV_per_atom": -2.277, "band_gap_with_spin_orbit_eV": 0.07, "dimensions_of_bonding": 3, "is_polar": false, "nearest_neighbours_Å": {"Cu–O": 1.95, "Rh–O": 1.96, "Ac–O": 2.66}, "neighbours": {"Cu": "6 O (2 at 1.95, 3 at 1.99 and 1 at 2.06 Å) [CuO₆ octahedron, angles 86 to 93°]", "Rh": "6 O (4 at 1.96 and 2 at 2.03 Å) [RhO₆ octahedron]", "Ac1 and Ac2": "12 O at 2.66 to 3.03 Å [AcO₁₂ cuboctahedron]", "O1 and O2": "2 Cu at 1.95 to 1.99 Å (180° apart) and 4 Ac at 2.74 to 2.81 Å", "O3 and O4": "1 Rh at 1.96 to 2.03 Å, 1 Cu at 1.99 to 2.06 Å (Rh–O–Cu 170°) and 4 Ac at 2.66 to 3.03 Å"}, "shortest_distances_of_other_pairs_Å": {"Cu–Ac": 3.36, "Rh–Ac": 3.43, "Ac–Ac": 3.89, "Cu–Cu": 3.91, "Cu–Rh": 3.94}, "lowest_mixture_of_other_formulas": [{"formula": "AcCuO3", "space_group": "Pm-3m", "share_of_atoms": 0.667, "formation_energy_eV_per_atom": -2.277, "structure_is_from": "the Materials Project"}, {"formula": "AcRhO3", "space_group": "Pnma", "share_of_atoms": 0.333, "formation_energy_eV_per_atom": -2.356, "structure_is_by_analogy": true}], "energy_above_that_mixture_meV_per_atom": 22}, "notes_on_the_results": {"notes": ["The crystal's relaxation began in space group P-3m1 with 15 atoms in the primitive cell, and didn't keep that symmetry.", "Through its 6 O, Cu shares faces with 8 Ac, and corners with 3 Cu (Cu–O–Cu 180°) and 3 Rh. Through its 6 O, Rh shares faces with 8 Ac, and corners with 6 Cu. Through its 12 O, Ac1 shares faces with 6 Cu, 2 Rh and 6 Ac, and corners with 12 Ac. Through its 12 O, Ac2 shares faces with 5 Cu, 3 Rh and 6 Ac, and corners with 12 Ac.", "Against the structure on which the magnetic orders were first compared, the lowest one's relaxation strains the crystal by up to 2.2% and shifts atoms by up to 0.20 Å.", "Spin–orbit coupling changes the gap by at most a third, and on average narrows the direct gaps by under a third of the least one, so the bands are taken not to be inverted by it. Its band edges weren't searched for again with spin–orbit coupling, so its gap with that may be too wide.", "Without a U, the gap in r²SCAN of a compound with moments on an open d shell can be several times too narrow."]}, "run_times": {"relaxation_and_ground_state": ["The learned potential PET-MAD, first guess at the structure, which DFT may not use (15 atoms): 7 s on 4 vCPUs (AMD EPYC).", "r²SCAN single point, 6 runs (15 atoms): from 27 s (135 k-points, light settings) to 6.2 min (4×4×4 k-mesh, spin-polarised) on 4 vCPUs (Intel Xeon), summing to 17 min.", "r²SCAN single point, 11 runs (spin-polarised): from 10 s (30 atoms, 72 k-points, light settings) to 4.9 min (30 atoms, 350 k-points) on 16 vCPUs, summing to 18 min.", "r²SCAN relaxation, 3 runs (spin-polarised): from 5.5 min (30 atoms, 96 k-points, 17 steps) to 40 min (30 atoms, 96 k-points, 23 steps) on 16 vCPUs, summing to 53 min.", "r²SCAN single point with band energies, 3 runs (30 atoms, spin-polarised): from 2.5 min (72 k-points, bands at 14 k-points) to 10 min (350 k-points, bands at 198 k-points) on 16 vCPUs (Intel Xeon), summing to 19 min.", "r²SCAN+SOC single point with band energies (30 atoms, 72 k-points, bands at 14 k-points): 16 min on 16 vCPUs (Intel Xeon).", "Together these used 29 vCPU-hours."]}}